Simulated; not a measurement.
{"formula": "Hf6RhTe2", "space_group": "P-62m", "property": "optical response and colour of a metal", "method": {"name": "r²SCAN", "program": "dft", "known_error": "In our tests on 21 metals, its reflectance near 633 nm missed the measured one by 4 percentage points in the median, but by 19 to 28 in copper, TiN and AuAl₂, and in an earlier test by 38 in VN."}, "notes": ["The spectrum is that of independent particles, without local fields or spin–orbit coupling. The free electrons' damping isn't calculated, but taken as 0.1 eV. The transitions between bands are smeared by 0.1 eV, and their lifetimes, which would smooth peaks and dips, are left out.", "A reflectance is a flat surface's at normal incidence, and the colour is that of its mirror reflection in daylight. They and ε are means over polarisations. The film is free-standing and has that mean ε, and the sunlight is AM1.5G. The sphere is far smaller than the wavelength, and a value for a range is a mean over photon energy.", "The lowest plasmon is taken as the first energy at which ε₁ rises through zero with an ε₂ under 2, or under 5 if that zero is sharp. The strongest peak of energy loss can lie far higher. Over 8 eV ε₁ often grazes zero, so the plasmon can be many eV wide, and another zero could have counted. Its energy hasn't been tested against measurement."], "caution": "Some of these results are doubtful; see the notes after them.", "structure": {"cell": {"a": 7.757, "c": 3.609}, "sites": [["Hf", "3f", 0.4041, 0, 0], ["Hf", "3g", 0.7528, 0, 0.5], ["Rh", "1a", 0, 0, 0], ["Te", "2d", "1/3", "2/3", 0.5]], "relaxed_in": "r²SCAN", "starting_structure": "a calculated one from the Alexandria database"}, "values": {"unscreened_plasma_energy_of_free_electrons_eV": 3.48, "least_unscreened_plasma_energy_over_polarisations_eV": 1.62, "polarisation_of_plasmon_and_onset": "along c", "lowest_plasmon_eV": 18.47, "interband_onset_eV": null, "reflectance_percent": {"450 nm": 50, "550 nm": 52, "633 nm": 56, "650 nm": 58}, "permittivity_at_633_nm": {"ε1": -1.3, "ε2": 21}, "interband_ε2": {"0.5 eV": 32, "0.75 eV": 46, "1 eV": 29, "1.25 eV": 28, "1.5 eV": 37, "2 eV": 20, "3 eV": 16, "5 eV": 9.5}, "plasmonic_quality_−ε1/ε2_at_633_nm": 0.06, "colour_CIELAB": {"L*": 78, "a*": 0, "b*": 2, "C*": 2}, "sunlight_absorbed_by_an_opaque_piece_percent": 43, "daylight_through_a_10_nm_film_percent": 22, "width_of_hyperbolic_range_eV": 0.19, "absorption_of_a_small_sphere_in_water_um2_per_um3": {"400 to 700 nm": 13, "700 to 1350 nm": 3.9}, "mean_interband_ε2_from_800_to_2500_nm": 36}, "ground_state": {"method": "r²SCAN", "program": "dft", "energy_above_hull_meV_per_atom": 24, "magnetic_order": "none"}, "notes_on_the_results": {"notes": ["The free electrons' plasma energy is 3.48 eV (1.6 across c and 5.6 along c). The plasmon is given for light polarised along c, where the crystal conducts best. That polarisation's ε₁ first rises through zero at 1.08 eV, but with an ε₂ of 22 that is too damped to count as a plasmon. The lowest zero that is sharp, or has little loss, is the plasmon at 18.47 eV.", "Up to 8 eV, the mean ε₂ of the transitions between bands has local peaks of 53 at 0.7 eV and 38 at 1.5 eV. For light polarised along c, the ε₂ of the transitions between bands is already over 1 at 0.3 eV, the lowest energy that is looked at, so no onset is given. A clear window, in which it stays under 1 just above the plasmon, is looked for only where the plasmon lies under 5 eV.", "At 633 nm, by axis, ε is 0.18 + 22i across c and −4.1 + 18i along c.", "The absorption of a small sphere of it in water has no strong, clear peak between 0.5 and 5 eV, but rises to 55 μm² per μm³ by 5 eV. The sphere's plasmon needs ε₁ near −3.5 and a small ε₂.", "From 0.38 eV to 0.57 eV the crystal is hyperbolic: ε₁ is negative for one polarisation and positive for another, and in both larger in size than ε₂. The loss matters least at 0.48 eV, where ε is 52 + 35i across c and −89 + 47i along c. Its lower end is set by the positive ε₁, and just beyond it ε is 33 + 35i across c. Its upper end is set by the positive ε₁, and just beyond it ε is 52 + 55i across c.", "Its free electrons move almost only along one direction. Such a metal often opens a gap by a Peierls distortion, which needs a larger cell or less symmetry than the relaxation allows."]}, "run_times": {"this_property": ["r²SCAN single point with independent-particle optics (9 atoms, 432 k-points, 195 bands, k·p interpolation between the k-points): 2.8 min on 4 vCPUs (Intel Xeon)."]}}